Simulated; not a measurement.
{"formula": "CaFeO2Br", "space_group": "C2/m", "property": "band gap", "method": {"name": "HSE06, without phonons or spin–orbit coupling", "program": "dft", "known_error": "In our tests on 44 magnetic insulators of 3d metals, HSE06 missed the measured gap, mostly an edge of absorption, by 0.7 eV on average, and was usually too wide."}, "notes": ["Whether the gap is direct is judged in the zone of the magnetic cell, which is twice as large as the crystal's primitive cell and folds its bands.", "Excitations within a partly filled d shell can absorb light far below this gap.", "The remaining notes are on the crystal's structure and ground state.", "r²SCAN+U can choose the wrong magnetic order, or give one to a crystal that really has none."], "values": {"band_gap_eV": 3.7, "gap_type": "indirect", "least_direct_gap_eV": 3.74, "sizes_of_the_largest_moments_within_atomic_spheres_μB": {"Fe": 3.87, "O": 0.11}}, "structure": {"cell": {"a": 10.21, "b": 3.845, "c": 9.024, "beta": 102.97}, "sites": [["Ca", "4i", 0.1057, 0, 0.2796], ["Fe", "4i", 0.3632, 0, 1.0021], ["O", "4i", 0.1824, 0, 0.049], ["O", "4i", 0.4755, 0, 0.8448], ["Br", "4i", 0.1622, 0, 0.6284]], "relaxed_in": "r²SCAN+U (U = 2.5 eV on Fe)", "starting_structure": "a calculated one, made by putting other elements into a structure from the Materials Project or the Crystallography Open Database and relaxing it with the learned potential PET-OMat"}, "ground_state": {"method": "r²SCAN+U", "program": "dft", "energy_above_hull_meV_per_atom": 0, "band_gap_eV": 2.7, "magnetic_order": "antiferromagnetic"}, "run_times": {"this_property": ["HSE06 single point with band energies (20 atoms, 24 k-points, bands at 4 k-points, spin-polarised): 22 s on 16 vCPUs (AMD EPYC)."]}}